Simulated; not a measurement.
{"material": "amorphous AlTaO₄ on InP", "family": "amorphous insulators on silicon, germanium and other cubic channels", "design": {"channel": "InP", "host": "Ta", "guest": "Al", "share": 0.5, "nitrogen": 0}, "what": "one periodic stack of amorphous AlTaO₄ and InP(001), with two interfaces", "formula": "Al25In48Ta25O112P40", "method": "A stack is periodic, with two abrupt interfaces on InP(001), and has no native oxide, interlayer, hydrogen or fixed charge. Both of the channel's faces end in In. The insulator has just enough extra anions to take the electrons of the faces' cut bonds. The insulator was melted and quenched between the faces by the learned potential PET-MAD, with every mass set to 25 u, under restraints that keep the channel whole, its back bonds free of anions, the anions apart and the film unpolarised. Then r²SCAN relaxed it for up to about eight steps at one k-point, with the channel's inner planes held, and lined up the two sides by the potentials at their atoms. The insulator's edges are medians over 6 cells of the glass alone, which PET-MAD quenched and r²SCAN relaxed. They are from PBE0 with 1/ε∞ of exact exchange, in one snapshot of PET-MAD's zero-point and 300 K vibrations. The channel's edges are HSE06's at r²SCAN's lattice, with the valence edge raised as spin–orbit coupling raises r²SCAN's. The code is our DFT code, but for the channel's lattice and spin–orbit shift and the glass's ε∞, which are VASP's.", "check_against_measurements": {"summary": "This method failed its check, against internal photoemission from one group on 12 channels and photoemission from seven groups on silicon. Between channels, a change in the insulator's conduction edge over the channel's valence edge was 0.68 eV off (root mean square), where 0.5 was allowed and predicting no change gives 0.70. A change of insulator was 0.69 eV off for electrons, against 0.64, and 0.87 for holes, against 0.92. Without silica, both were about twice as far off as predicting no change. Against internal photoemission, the conduction edges of insulators other than silica lay 0.5 eV too low on silicon, on average, and 0.5 eV too high on germanium. Barriers for holes were 0.7 eV too high on average, and Al₂O₃'s and HfO₂'s on silicon 0.9 to 2.3 eV too high. Nine of the alloy channels weren't compared, SiGe among them. The channel's gap, which the barrier for electrons subtracts, is unchecked, as are the density, the permittivity and the bonds.", "properties": {}}, "caveats": ["The potential feels no long-range field, and it sets where the ions near the interface end up, and so the interface's dipole. Melting eight pairs again in r²SCAN moved their mean barriers by up to 0.7 eV, and the standard errors leave that out.", "A stack has a gap if r²SCAN gives it over 0.3 eV at its one k-point. The others are averaged in, and the mean is unsound if they are the majority.", "By our own rule, a cell is partly crystallised if its cations' strongest Bragg peak is over half a perfect crystal's. Glassy ones have 0.15 to 0.4 of it, and some lie between.", "The hybrid's gaps of these glasses can miss those of real films by about 2 eV either way. Silica's is 9.9 eV against a measured 8.9 (Afanas'ev and Stesmans, 2000)."], "against_photoemission": "This very pair wasn't compared. In the check's Al₂O₃ on InP, the insulator's conduction edge over the channel's valence edge is within 0.1 eV of one group's measured value, and the barrier for holes is 1.08 eV above what follows from that group's gap of the insulator. This design may miss by another amount.", "this_stack": {"electron_barrier_ev": 2.484, "hole_barrier_ev": 2.548, "r2scan_gap_at_one_k_point_ev": 1.735}, "mean_of_all_stacks": {"electron_barrier_ev": 2.459, "hole_barrier_ev": 2.573, "percent_with_a_gap": 100.0}, "partly_crystallised": false, "strongest_bragg_peak_of_the_cations": 0.197, "mean_atom_of_the_channel_faces": {"bonds_to_insulator_anions": 2.562, "bonds_to_insulator_cations": 0.312, "bonds_along_the_face": 0.0, "share_with_under_four_bonds": 0.0}, "largest_force_left_ev_angstrom": 0.051, "quench_ps": 13.8, "structure_from_learned_potential": {"lattice_angstrom": [[11.81, 0.0, 0.0], [0.0, 11.81, 0.0], [0.0, 0.0, 33.85]], "sites_fractional": [["In", 0.006, 0.9961, 0.4346], ["In", 0.224, 0.2395, 0.4322], ["In", 0.0044, 0.5067, 0.4414], ["In", 0.2399, 0.7383, 0.439], ["In", 0.5306, 0.0207, 0.4365], ["In", 0.7744, 0.2622, 0.435], ["In", 0.4886, 0.4557, 0.4444], ["In", 0.7576, 0.7657, 0.4251], ["P", 0.1188, 0.384, 0.3918], ["P", 0.3736, 0.1208, 0.396], ["P", 0.1318, 0.8709, 0.393], ["P", 0.3855, 0.6197, 0.4003], ["P", 0.626, 0.3727, 0.394], ["P", 0.8836, 0.1261, 0.391], ["P", 0.6212, 0.8849, 0.3873], ["P", 0.8802, 0.6217, 0.3926], ["In", 0.0019, 0.2535, 0.3482], ["In", 0.2535, 0.9995, 0.3493], ["In", 0.0012, 0.7504, 0.3489], ["In", 0.2553, 0.5048, 0.3512], ["In", 0.4975, 0.2485, 0.3502], ["In", 0.7552, 0.0068, 0.3478], ["In", 0.4963, 0.7465, 0.3502], ["In", 0.7488, 0.5001, 0.3496], ["P", 0.125, 0.125, 0.3053], ["P", 0.375, 0.375, 0.3053], ["P", 0.125, 0.625, 0.3053], ["P", 0.375, 0.875, 0.3053], ["P", 0.625, 0.125, 0.3053], ["P", 0.875, 0.375, 0.3053], ["P", 0.625, 0.625, 0.3053], ["P", 0.875, 0.875, 0.3053], ["In", 0.0, 0.0, 0.2617], ["In", 0.25, 0.25, 0.2617], ["In", 0.0, 0.5, 0.2617], ["In", 0.25, 0.75, 0.2617], ["In", 0.5, 0.0, 0.2617], ["In", 0.75, 0.25, 0.2617], ["In", 0.5, 0.5, 0.2617], ["In", 0.75, 0.75, 0.2617], ["P", 0.125, 0.375, 0.2181], ["P", 0.375, 0.125, 0.2181], ["P", 0.125, 0.875, 0.2181], ["P", 0.375, 0.625, 0.2181], ["P", 0.625, 0.375, 0.2181], ["P", 0.875, 0.125, 0.2181], ["P", 0.625, 0.875, 0.2181], ["P", 0.875, 0.625, 0.2181], ["In", 0.0, 0.25, 0.1744], ["In", 0.25, 0.0, 0.1744], ["In", 0.0, 0.75, 0.1744], ["In", 0.25, 0.5, 0.1744], ["In", 0.5, 0.25, 0.1744], ["In", 0.75, 0.0, 0.1744], ["In", 0.5, 0.75, 0.1744], ["In", 0.75, 0.5, 0.1744], ["P", 0.125, 0.125, 0.1308], ["P", 0.375, 0.375, 0.1308], ["P", 0.125, 0.625, 0.1308], ["P", 0.375, 0.875, 0.1308], ["P", 0.625, 0.125, 0.1308], ["P", 0.875, 0.375, 0.1308], ["P", 0.625, 0.625, 0.1308], ["P", 0.875, 0.875, 0.1308], ["In", 0.9999, 0.0029, 0.0868], ["In", 0.248, 0.2499, 0.0883], ["In", 0.9944, 0.5087, 0.0903], ["In", 0.2478, 0.7502, 0.0872], ["In", 0.4982, 0.0024, 0.0869], ["In", 0.7467, 0.2535, 0.0868], ["In", 0.4941, 0.5069, 0.0888], ["In", 0.7408, 0.7578, 0.0885], ["P", 0.1101, 0.3744, 0.0502], ["P", 0.3704, 0.1252, 0.0426], ["P", 0.1264, 0.8797, 0.0436], ["P", 0.3492, 0.6025, 0.0461], ["P", 0.6286, 0.3934, 0.0459], ["P", 0.8755, 0.1304, 0.0432], ["P", 0.6147, 0.8719, 0.0408], ["P", 0.8749, 0.6385, 0.0485], ["In", 0.9666, 0.29, 0.0013], ["In", 0.2523, 0.9942, 0.9947], ["In", 0.9898, 0.758, 0.0002], ["In", 0.2112, 0.4474, 0.9914], ["In", 0.4881, 0.2767, 0.01], ["In", 0.7629, 0.991, 0.0036], ["In", 0.468, 0.7362, 0.0086], ["In", 0.7622, 0.5198, 0.0007], ["O", 0.4254, 0.6103, 0.7548], ["O", 0.5229, 0.8497, 0.7484], ["O", 0.654, 0.7324, 0.4729], ["Ta", 0.913, 0.7928, 0.6881], ["O", 0.0921, 0.1553, 0.4614], ["O", 0.2622, 0.722, 0.8907], ["O", 0.6683, 0.6796, 0.7682], ["Ta", 0.5657, 0.8044, 0.5096], ["O", 0.9719, 0.2705, 0.6191], ["Ta", 0.8529, 0.6643, 0.9081], ["O", 0.2854, 0.5113, 0.5277], ["O", 0.3414, 0.3497, 0.4592], ["O", 0.8272, 0.911, 0.7014], ["O", 0.5873, 0.9262, 0.839], ["Ta", 0.4198, 0.365, 0.9189], ["Al", 0.756, 0.1489, 0.7596], ["O", 0.9016, 0.1576, 0.7689], ["O", 0.1716, 0.6029, 0.9671], ["Al", 0.3426, 0.5655, 0.711], ["O", 0.3001, 0.4469, 0.7426], ["O", 0.6608, 0.0802, 0.9658], ["Al", 0.7982, 0.6754, 0.7944], ["O", 0.9892, 0.8755, 0.7892], ["Ta", 0.6892, 0.9865, 0.5677], ["Ta", 0.5314, 0.5945, 0.6393], ["O", 0.5151, 0.4873, 0.9053], ["O", 0.2992, 0.1124, 0.9488], ["O", 0.6215, 0.829, 0.5619], ["Ta", 0.9633, 0.8653, 0.8423], ["O", 0.6018, 0.9514, 0.678], ["O", 0.9827, 0.9978, 0.4989], ["O", 0.9027, 0.815, 0.8995], ["O", 0.8844, 0.642, 0.9605], ["O", 0.2411, 0.839, 0.4907], ["Al", 0.9731, 0.3296, 0.5698], ["O", 0.8591, 0.3957, 0.5501], ["O", 0.3996, 0.6497, 0.9522], ["O", 0.0635, 0.2783, 0.6836], ["Ta", 0.2798, 0.0512, 0.6975], ["Ta", 0.9804, 0.2592, 0.8002], ["O", 0.547, 0.2754, 0.9511], ["O", 0.2068, 0.2015, 0.8897], ["Al", 0.8712, 0.8967, 0.5004], ["Ta", 0.1992, 0.3326, 0.8471], ["O", 0.9546, 0.6363, 0.8024], ["O", 0.0797, 0.3432, 0.7594], ["O", 0.8163, 0.6686, 0.6739], ["O", 0.6398, 0.1202, 0.5455], ["Ta", 0.0631, 0.4026, 0.641], ["Ta", 0.2143, 0.8293, 0.5442], ["O", 0.0738, 0.4343, 0.5868], ["O", 0.5031, 0.0099, 0.9097], ["O", 0.2545, 0.9236, 0.7281], ["Al", 0.0098, 0.7371, 0.7677], ["O", 0.6875, 0.0176, 0.7768], ["Ta", 0.201, 0.1991, 0.5733], ["O", 0.8845, 0.0708, 0.922], ["O", 0.368, 0.379, 0.9727], ["O", 0.731, 0.9106, 0.6237], ["Ta", 0.8854, 0.6157, 0.5385], ["O", 0.8344, 0.9973, 0.8447], ["O", 0.5992, 0.659, 0.6984], ["Ta", 0.4582, 0.8947, 0.8662], ["Ta", 0.9826, 0.9639, 0.6018], ["O", 0.8588, 0.0037, 0.5716], ["O", 0.5139, 0.7517, 0.6355], ["O", 0.9759, 0.8405, 0.6391], ["Ta", 0.2415, 0.7285, 0.9441], ["O", 0.3214, 0.3673, 0.8167], ["Ta", 0.5724, 0.9883, 0.7313], ["Al", 0.9906, 0.1481, 0.5005], ["Al", 0.6981, 0.1778, 0.5031], ["O", 0.2692, 0.6855, 0.7008], ["O", 0.3711, 0.8091, 0.828], ["O", 0.1344, 0.0682, 0.679], ["O", 0.7999, 0.7993, 0.8249], ["O", 0.2692, 0.2078, 0.7188], ["O", 0.9244, 0.2173, 0.8508], ["O", 0.494, 0.9265, 0.4868], ["O", 0.4719, 0.5598, 0.5887], ["O", 0.3311, 0.8592, 0.5787], ["O", 0.0403, 0.9701, 0.877], ["Al", 0.3459, 0.3843, 0.5088], ["O", 0.7667, 0.5434, 0.8203], ["Al", 0.2046, 0.7858, 0.7271], ["O", 0.0123, 0.54, 0.5164], ["O", 0.1325, 0.2152, 0.8176], ["O", 0.3006, 0.5805, 0.8216], ["O", 0.9354, 0.4843, 0.6541], ["O", 0.1016, 0.8177, 0.9487], ["O", 0.4433, 0.0678, 0.7296], ["Al", 0.7336, 0.6309, 0.7193], ["O", 0.1705, 0.6836, 0.5513], ["O", 0.2897, 0.2828, 0.5388], ["O", 0.0816, 0.8973, 0.5649], ["Al", 0.8409, 0.12, 0.8743], ["O", 0.0921, 0.0565, 0.9572], ["O", 0.8784, 0.3977, 0.4612], ["O", 0.0854, 0.0835, 0.6049], ["O", 0.3321, 0.995, 0.8671], ["O", 0.2843, 0.4029, 0.8969], ["O", 0.676, 0.5279, 0.6365], ["O", 0.8481, 0.1844, 0.496], ["O", 0.0859, 0.7624, 0.8491], ["O", 0.1772, 0.4556, 0.6781], ["O", 0.6792, 0.3234, 0.4923], ["O", 0.8644, 0.7105, 0.7434], ["O", 0.2994, 0.0786, 0.5736], ["Al", 0.3321, 0.1129, 0.8965], ["O", 0.7385, 0.4872, 0.7359], ["O", 0.6984, 0.2714, 0.7803], ["Ta", 0.9887, 0.9566, 0.9306], ["Al", 0.1565, 0.5761, 0.5159], ["Ta", 0.5445, 0.6347, 0.9256], ["Al", 0.3827, 0.9859, 0.6008], ["Al", 0.5841, 0.8756, 0.6319], ["O", 0.7056, 0.1137, 0.7114], ["O", 0.6503, 0.1285, 0.4571], ["Ta", 0.2395, 0.719, 0.8298], ["O", 0.7324, 0.9371, 0.5146], ["O", 0.7001, 0.163, 0.8852], ["O", 0.0515, 0.2217, 0.5425], ["O", 0.4489, 0.7006, 0.519], ["O", 0.0526, 0.78, 0.7176], ["Ta", 0.5903, 0.1378, 0.9221], ["O", 0.6967, 0.6483, 0.9029], ["O", 0.4791, 0.4592, 0.5072], ["Al", 0.937, 0.5073, 0.829], ["O", 0.9249, 0.5569, 0.8793], ["O", 0.1489, 0.6042, 0.4644], ["O", 0.3526, 0.0075, 0.6513], ["Al", 0.8189, 0.5611, 0.6357], ["O", 0.5045, 0.7734, 0.8998], ["O", 0.4295, 0.5221, 0.6723], ["O", 0.0746, 0.4276, 0.8397], ["O", 0.5314, 0.9822, 0.5997], ["O", 0.1149, 0.2992, 0.9644], ["Al", 0.7234, 0.9313, 0.8187], ["O", 0.6122, 0.6262, 0.9762], ["O", 0.7031, 0.1305, 0.6228], ["Al", 0.041, 0.1594, 0.6508], ["O", 0.8646, 0.6236, 0.5924], ["Al", 0.4281, 0.5677, 0.54], ["O", 0.4405, 0.2202, 0.8921], ["Al", 0.164, 0.1815, 0.9393], ["Ta", 0.6952, 0.4309, 0.7844], ["Ta", 0.7554, 0.0439, 0.661], ["O", 0.7649, 0.5586, 0.5108], ["Al", 0.538, 0.7005, 0.7438], ["O", 0.8772, 0.8703, 0.4496], ["Al", 0.7924, 0.4096, 0.5046], ["O", 0.1689, 0.7373, 0.7776], ["O", 0.8453, 0.3867, 0.9779], ["Ta", 0.1851, 0.3407, 0.72], ["O", 0.8968, 0.8992, 0.9764], ["O", 0.9167, 0.0622, 0.6504], ["Al", 0.3877, 0.4864, 0.7874], ["O", 0.8865, 0.3905, 0.8], ["O", 0.9003, 0.7669, 0.5251], ["O", 0.2028, 0.2698, 0.6207], ["O", 0.54, 0.4511, 0.7935], ["O", 0.327, 0.8392, 0.9764]]}, "structure_after_r2scan": {"lattice_angstrom": [[11.81, 0.0, 0.0], [0.0, 11.81, 0.0], [0.0, 0.0, 33.85]], "sites_fractional": [["In", 0.0058, 0.9907, 0.434], ["In", 0.2263, 0.2368, 0.4316], ["In", 0.0085, 0.5051, 0.441], ["In", 0.2467, 0.7394, 0.4372], ["In", 0.5318, 0.0158, 0.4362], ["In", 0.7756, 0.2582, 0.4318], ["In", 0.4927, 0.4542, 0.4425], ["In", 0.7598, 0.764, 0.4258], ["P", 0.1216, 0.3825, 0.3915], ["P", 0.3751, 0.1175, 0.3959], ["P", 0.133, 0.8688, 0.3922], ["P", 0.3903, 0.6185, 0.3993], ["P", 0.6275, 0.3713, 0.3922], ["P", 0.8868, 0.1216, 0.3897], ["P", 0.623, 0.8813, 0.3871], ["P", 0.8821, 0.6204, 0.3929], ["In", 0.0029, 0.2538, 0.3482], ["In", 0.253, 0.9992, 0.3491], ["In", 0.0005, 0.7496, 0.3489], ["In", 0.2564, 0.5052, 0.3514], ["In", 0.4967, 0.2469, 0.3501], ["In", 0.7544, 0.0056, 0.3477], ["In", 0.4971, 0.7461, 0.3496], ["In", 0.7502, 0.5011, 0.3495], ["P", 0.125, 0.125, 0.3053], ["P", 0.375, 0.375, 0.3053], ["P", 0.125, 0.625, 0.3053], ["P", 0.375, 0.875, 0.3053], ["P", 0.625, 0.125, 0.3053], ["P", 0.875, 0.375, 0.3053], ["P", 0.625, 0.625, 0.3053], ["P", 0.875, 0.875, 0.3053], ["In", 0.0, 0.0, 0.2617], ["In", 0.25, 0.25, 0.2617], ["In", 0.0, 0.5, 0.2617], ["In", 0.25, 0.75, 0.2617], ["In", 0.5, 0.0, 0.2617], ["In", 0.75, 0.25, 0.2617], ["In", 0.5, 0.5, 0.2617], ["In", 0.75, 0.75, 0.2617], ["P", 0.125, 0.375, 0.2181], ["P", 0.375, 0.125, 0.2181], ["P", 0.125, 0.875, 0.2181], ["P", 0.375, 0.625, 0.2181], ["P", 0.625, 0.375, 0.2181], ["P", 0.875, 0.125, 0.2181], ["P", 0.625, 0.875, 0.2181], ["P", 0.875, 0.625, 0.2181], ["In", 0.0, 0.25, 0.1744], ["In", 0.25, 0.0, 0.1744], ["In", 0.0, 0.75, 0.1744], ["In", 0.25, 0.5, 0.1744], ["In", 0.5, 0.25, 0.1744], ["In", 0.75, 0.0, 0.1744], ["In", 0.5, 0.75, 0.1744], ["In", 0.75, 0.5, 0.1744], ["P", 0.125, 0.125, 0.1308], ["P", 0.375, 0.375, 0.1308], ["P", 0.125, 0.625, 0.1308], ["P", 0.375, 0.875, 0.1308], ["P", 0.625, 0.125, 0.1308], ["P", 0.875, 0.375, 0.1308], ["P", 0.625, 0.625, 0.1308], ["P", 0.875, 0.875, 0.1308], ["In", 0.002, 0.0001, 0.086], ["In", 0.2502, 0.2475, 0.0876], ["In", 0.9978, 0.5051, 0.0895], ["In", 0.2506, 0.7471, 0.0864], ["In", 0.5006, 0.9996, 0.0863], ["In", 0.7487, 0.251, 0.086], ["In", 0.4953, 0.5053, 0.0879], ["In", 0.7425, 0.7554, 0.088], ["P", 0.1099, 0.3684, 0.0477], ["P", 0.3716, 0.1212, 0.0409], ["P", 0.1265, 0.8746, 0.0416], ["P", 0.3479, 0.5967, 0.0442], ["P", 0.6303, 0.391, 0.0439], ["P", 0.8754, 0.1252, 0.0408], ["P", 0.615, 0.8665, 0.039], ["P", 0.8754, 0.6332, 0.0474], ["In", 0.9696, 0.2807, 0.9979], ["In", 0.2565, 0.9858, 0.9934], ["In", 0.99, 0.7499, 0.9983], ["In", 0.2095, 0.4349, 0.9874], ["In", 0.4903, 0.2721, 0.008], ["In", 0.7646, 0.9818, 0.0011], ["In", 0.4696, 0.7278, 0.0061], ["In", 0.7682, 0.5119, 0.9987], ["O", 0.4286, 0.5941, 0.7519], ["O", 0.5239, 0.8328, 0.7433], ["O", 0.6568, 0.7282, 0.4732], ["Ta", 0.9199, 0.7762, 0.6854], ["O", 0.0918, 0.1522, 0.4587], ["O", 0.2663, 0.7172, 0.8875], ["O", 0.6724, 0.6672, 0.7645], ["Ta", 0.5759, 0.8042, 0.5108], ["O", 0.9774, 0.2617, 0.6162], ["Ta", 0.8551, 0.6499, 0.9055], ["O", 0.2922, 0.5076, 0.5251], ["O", 0.3462, 0.349, 0.4563], ["O", 0.8369, 0.8986, 0.6976], ["O", 0.5865, 0.9164, 0.8349], ["Ta", 0.4211, 0.3565, 0.9166], ["Al", 0.7606, 0.1321, 0.7556], ["O", 0.9059, 0.1441, 0.7657], ["O", 0.1762, 0.5889, 0.9612], ["Al", 0.3443, 0.549, 0.7085], ["O", 0.3031, 0.4322, 0.7407], ["O", 0.6624, 0.0612, 0.9602], ["Al", 0.8012, 0.6606, 0.7913], ["O", 0.9917, 0.8598, 0.7863], ["Ta", 0.6951, 0.9872, 0.5686], ["Ta", 0.536, 0.5755, 0.638], ["O", 0.5169, 0.4787, 0.9028], ["O", 0.3035, 0.0989, 0.9461], ["O", 0.6235, 0.8268, 0.5657], ["Ta", 0.9652, 0.8521, 0.8396], ["O", 0.6084, 0.9324, 0.6738], ["O", 0.9874, 0.9931, 0.4979], ["O", 0.9041, 0.7999, 0.8955], ["O", 0.8868, 0.6308, 0.9579], ["O", 0.2509, 0.8402, 0.4885], ["Al", 0.9777, 0.3235, 0.5677], ["O", 0.8668, 0.3918, 0.5464], ["O", 0.4019, 0.6419, 0.9491], ["O", 0.0698, 0.2666, 0.6804], ["Ta", 0.2814, 0.0386, 0.6961], ["Ta", 0.9832, 0.2441, 0.7985], ["O", 0.5508, 0.2662, 0.9488], ["O", 0.2158, 0.1861, 0.8862], ["Al", 0.8752, 0.8919, 0.5022], ["Ta", 0.2028, 0.315, 0.8447], ["O", 0.9575, 0.6182, 0.7986], ["O", 0.0783, 0.3308, 0.7568], ["O", 0.8186, 0.6559, 0.6707], ["O", 0.6432, 0.1138, 0.5421], ["Ta", 0.0694, 0.3931, 0.6388], ["Ta", 0.2284, 0.8266, 0.5423], ["O", 0.0761, 0.429, 0.5846], ["O", 0.4936, 0.0094, 0.9047], ["O", 0.256, 0.9081, 0.7251], ["Al", 0.0149, 0.7213, 0.7655], ["O", 0.6936, 0.9997, 0.7718], ["Ta", 0.206, 0.1927, 0.571], ["O", 0.8842, 0.0562, 0.9189], ["O", 0.3688, 0.369, 0.9701], ["O", 0.7411, 0.8914, 0.6222], ["Ta", 0.8934, 0.6049, 0.5364], ["O", 0.8338, 0.984, 0.8414], ["O", 0.6022, 0.6396, 0.6955], ["Ta", 0.4571, 0.8825, 0.8621], ["Ta", 0.9924, 0.9513, 0.6002], ["O", 0.8704, 0.9821, 0.5678], ["O", 0.5194, 0.732, 0.6324], ["O", 0.9847, 0.8248, 0.6367], ["Ta", 0.2436, 0.7188, 0.9414], ["O", 0.3235, 0.3513, 0.8138], ["Ta", 0.5759, 0.9707, 0.7267], ["Al", 0.9939, 0.1432, 0.499], ["Al", 0.7016, 0.1739, 0.5003], ["O", 0.2746, 0.6708, 0.6975], ["O", 0.3757, 0.794, 0.8231], ["O", 0.1373, 0.0564, 0.676], ["O", 0.802, 0.786, 0.8208], ["O", 0.2703, 0.1946, 0.7175], ["O", 0.9265, 0.2006, 0.8485], ["O", 0.4999, 0.9212, 0.4869], ["O", 0.4778, 0.5423, 0.5869], ["O", 0.3452, 0.8563, 0.5768], ["O", 0.0413, 0.9568, 0.874], ["Al", 0.3511, 0.38, 0.5065], ["O", 0.769, 0.529, 0.8166], ["Al", 0.2102, 0.7691, 0.725], ["O", 0.0218, 0.5333, 0.5119], ["O", 0.1359, 0.1986, 0.8142], ["O", 0.3041, 0.5662, 0.8192], ["O", 0.9399, 0.4731, 0.6517], ["O", 0.1018, 0.8058, 0.9458], ["O", 0.4481, 0.0522, 0.7245], ["Al", 0.7377, 0.617, 0.7165], ["O", 0.1809, 0.6815, 0.5481], ["O", 0.2884, 0.2759, 0.5339], ["O", 0.0943, 0.8915, 0.5628], ["Al", 0.8404, 0.1051, 0.8719], ["O", 0.0944, 0.0453, 0.9531], ["O", 0.8807, 0.3921, 0.4571], ["O", 0.0907, 0.078, 0.6017], ["O", 0.3294, 0.9801, 0.8628], ["O", 0.2861, 0.3925, 0.8935], ["O", 0.6808, 0.5087, 0.6336], ["O", 0.8513, 0.1782, 0.494], ["O", 0.0876, 0.7481, 0.8455], ["O", 0.1808, 0.4453, 0.6771], ["O", 0.683, 0.3192, 0.4892], ["O", 0.8684, 0.6958, 0.7399], ["O", 0.3085, 0.0747, 0.5708], ["Al", 0.3457, 0.095, 0.8945], ["O", 0.7425, 0.4726, 0.7329], ["O", 0.7, 0.2552, 0.7742], ["Ta", 0.9911, 0.9445, 0.9281], ["Al", 0.1652, 0.575, 0.5129], ["Ta", 0.5473, 0.6267, 0.9232], ["Al", 0.3905, 0.9835, 0.5997], ["Al", 0.5923, 0.853, 0.6237], ["O", 0.7115, 0.0986, 0.7067], ["O", 0.6549, 0.1236, 0.4541], ["Ta", 0.2438, 0.705, 0.8276], ["O", 0.7318, 0.9236, 0.515], ["O", 0.7006, 0.1527, 0.8814], ["O", 0.0559, 0.2177, 0.54], ["O", 0.4595, 0.6977, 0.5202], ["O", 0.0586, 0.7612, 0.715], ["Ta", 0.5919, 0.1303, 0.9191], ["O", 0.6994, 0.6359, 0.8996], ["O", 0.4849, 0.4548, 0.5049], ["Al", 0.9372, 0.491, 0.8264], ["O", 0.926, 0.5424, 0.8761], ["O", 0.1577, 0.6041, 0.4614], ["O", 0.3529, 0.0022, 0.6492], ["Al", 0.8221, 0.5472, 0.6333], ["O", 0.5088, 0.7669, 0.8971], ["O", 0.4308, 0.5031, 0.6698], ["O", 0.074, 0.4061, 0.8365], ["O", 0.539, 0.9805, 0.6001], ["O", 0.1179, 0.2862, 0.9602], ["Al", 0.724, 0.9171, 0.8153], ["O", 0.6144, 0.6224, 0.9734], ["O", 0.7235, 0.103, 0.6153], ["Al", 0.0438, 0.1481, 0.6482], ["O", 0.865, 0.6107, 0.5899], ["Al", 0.4355, 0.5621, 0.5387], ["O", 0.4438, 0.2143, 0.889], ["Al", 0.1701, 0.1681, 0.9357], ["Ta", 0.6998, 0.4141, 0.7811], ["Ta", 0.7629, 0.0213, 0.6587], ["O", 0.7753, 0.5537, 0.5063], ["Al", 0.5408, 0.6839, 0.7408], ["O", 0.8767, 0.8697, 0.4503], ["Al", 0.7977, 0.4036, 0.5013], ["O", 0.1739, 0.7216, 0.7749], ["O", 0.8504, 0.3801, 0.974], ["Ta", 0.1868, 0.328, 0.7187], ["O", 0.8965, 0.8877, 0.973], ["O", 0.9241, 0.0476, 0.6472], ["Al", 0.3914, 0.4708, 0.7851], ["O", 0.8849, 0.3738, 0.7977], ["O", 0.907, 0.7565, 0.5231], ["O", 0.2114, 0.2685, 0.617], ["O", 0.5443, 0.4357, 0.79], ["O", 0.3275, 0.8303, 0.9734]]}, "definitions": "The barrier for holes is the channel's valence edge less the insulator's, and that for electrons is the insulator's conduction edge less the channel's. By our own rule, the glass's valence edge passes over one filled level for every 20 anions, which in oxides usually puts it 0.2 to 0.7 eV under the highest, and with nitrogen can put it further. Its conduction edge passes over up to as many empty levels that are spread over fewer than ten atoms.", "run_times": ["r²SCAN and HSE06 on the channel's crystal in our DFT code (8 atoms): 28 s on 16 vCPUs (AMD EPYC).", "melt, quench and vibrations of the glass with PET-MAD, 6 runs (108 atoms): 1,697 to 1,790 s each on 4 vCPUs (AMD EPYC).", "r²SCAN relaxation of the glass in our DFT code, 6 runs (108 atoms): 125 to 575 s each on 16 vCPUs (AMD EPYC).", "levels of the glass in our DFT code, once with HSE06 and twice with dielectric-dependent PBE0, 6 runs (108 atoms): 189 to 618 s each on 16 vCPUs (AMD EPYC, Intel Xeon).", "melt and quench of the insulator on the channel with PET-MAD, 10 runs (250 atoms): 1,145 to 1,664 s each on 16 vCPUs (AMD EPYC).", "r²SCAN relaxation of the stack in our DFT code, 10 runs (250 atoms): 210 to 561 s each on 16 vCPUs (AMD EPYC, Intel Xeon)."]}